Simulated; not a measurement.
{"formula": "Tl3YCl6", "space_group": "C2", "property": "relaxed structure and formation energy", "method": {"name": "r²SCAN+rVV10", "program": "our DFT code"}, "notes": ["The values with spin–orbit coupling rest on a further run, with no atom moved. All the others leave it out. In our tests on six compounds, our DFT code and VASP differed by 0.01 eV per atom on average in the coupling's effect on the formation energy.", "The hull is built from a list of measured and predicted phases of these elements, in the same method. Most of those were relaxed by a learned potential and then loosely by DFT, which in a few left the potential's cell as it was.", "In our tests the cohesive energies of 22 transition metals missed by 0.4 eV per atom on average, and a compound carries its elements' errors in proportion.", "Without spin–orbit coupling, which lowers free atoms of Tl, Pb, Bi and Po, the cohesive energy is too high.", "A label such as Tl1 counts that element's sites, in the structure's order.", "The gap of a halide in r²SCAN+rVV10 is typically 25 to 35% too narrow, by our tests.", "With spin–orbit coupling a gap in r²SCAN+rVV10 is usually too narrow, so it needn't be nearer the real one than the gap without."], "structure": {"cell": {"a": 8.075, "b": 12.682, "c": 7.19, "beta": 109.36}, "sites": [["Tl", "2a", 0, 0, 0], ["Tl", "2a", 0, 0.3069, 0], ["Tl", "2b", 0, 0.8402, 0.5], ["Y", "2a", 0, 0.6482, 0], ["Cl", "4c", 0.1829, 0.6514, 0.7558], ["Cl", "4c", 0.2087, 0.7981, 0.21], ["Cl", "4c", 0.2107, 0.5015, 0.2124]], "relaxed_in": "r²SCAN+rVV10", "before_relaxation": {"source": "a calculated one, made by putting other elements into a structure from the Materials Project or the Crystallography Open Database and relaxing it with the learned potential PET-OMat", "space_group": "C2", "cell": {"a": 7.96, "b": 13.524, "c": 7.664, "beta": 110.94}, "sites": [["Tl", "2a", 0, 0, 0], ["Tl", "2a", 0, 0.3304, 0], ["Tl", "2b", 0, 0.8281, 0.5], ["Y", "2a", 0, 0.6581, 0], ["Cl", "4c", 0.1972, 0.6639, 0.7834], ["Cl", "4c", 0.2063, 0.8004, 0.2116], ["Cl", "4c", 0.2143, 0.5185, 0.2077]]}}, "values": {"formation_energy_eV_per_atom": -1.776, "energy_above_hull_meV_per_atom": 76, "cohesive_energy_eV_per_atom": 3.7, "band_gap_eV": 4.05, "gap_is_direct": true, "least_direct_gap_eV": 4.05, "density_g_per_cm3": 4.37, "volume_Å3_per_atom": 34.73, "magnetic_order": "none", "formation_energy_with_spin_orbit_eV_per_atom": -1.722, "band_gap_with_spin_orbit_eV": 3.76, "least_direct_gap_with_spin_orbit_eV": 3.76, "dimensions_of_bonding": 3, "is_polar": true, "nearest_neighbours_Å": {"Y–Cl": 2.64, "Tl–Cl": 3.08}, "neighbours": {"Tl1 and Tl2": "6 Cl at 3.10 to 3.25 Å", "Tl3": "6 Cl (2 at 3.08, 2 at 3.13 and 2 at 3.27 Å) [TlCl₆ octahedron, angles 74 to 103°]", "Y": "6 Cl (4 at 2.64 and 2 at 2.65 Å) [YCl₆ octahedron]", "Cl1, Cl2 and Cl3": "1 Y at 2.64 to 2.65 Å and 3 Tl at 3.08 to 3.27 Å"}, "shortest_distances_of_other_pairs_Å": {"Tl–Tl": 3.89}, "lowest_mixture_of_other_formulas": [{"formula": "Tl2YCl5", "space_group": "Pnma", "share_of_atoms": 0.8, "formation_energy_eV_per_atom": -2.012, "structure_is_from": "Alexandria"}, {"formula": "TlCl", "space_group": "Pm-3m", "share_of_atoms": 0.2, "formation_energy_eV_per_atom": -1.214, "structure_is_from": "the Materials Project"}], "energy_above_that_mixture_meV_per_atom": 76}, "notes_on_the_results": {"notes": ["DFT reaches this structure both by itself and after a learned potential has taken the relaxation's first steps. No distortion of lower symmetry was looked for, except any that an order of spins or orbitals brings, so the crystal may be unstable against one.", "Through their 6 Cl, Tl1 and Tl2 each share edges with 5 Tl and 3 Y, and corners with 2 Tl (Tl–Cl–Tl 158 to 162°). Through its 6 Cl, Tl3 shares edges with 4 Tl and 2 Y, and corners with 4 Tl (Tl–Cl–Tl 158 to 162°) and 2 Y. Through its 6 Cl, Y shares edges with 8 Tl, and corners with 2 Tl.", "The formation energy is relative to hcp Tl, hcp Y (ferromagnetic in r²SCAN+rVV10, unlike the real metal; the moments lower that metal by about 40 meV per Y atom) and Cl₂ molecules.", "Another structure of this formula, one built by analogy with a form of K₃YCl₆, in space group P2_1/c, lies 61 meV per atom below the crystal. That structure has a formation energy of −1.837 eV per atom and 29.7 Å³ per atom, and is listed with 40 atoms in its primitive cell. On its own mesh of k-points, that structure's gap is 4.1 eV in r²SCAN+rVV10.", "No moments survive from a start with parallel spins.", "The band gap is direct, at Γ."], "on_the_method": {"known_error": "On compounds with a large volume per atom in our tests, it missed measured formation enthalpies by 0.06 eV per atom and volumes by 1.7% on average. Its competing phases and elements may have used any of our builds. Put on one zero, their energies agreed within 0.13 meV per atom in nine of ten, but about one magnetic run in fifty ended in another state."}}, "run_times": {"relaxation_and_ground_state": ["The learned potential PET-MAD, first guess at the structure, which DFT may not use (10 atoms): 11 s on 4 vCPUs (Intel Xeon).", "Our DFT code, r²SCAN+rVV10 single point, 3 runs (10 atoms, 3×3×3 k-mesh): from 7 s to 13 s (spin-polarised) on 4 vCPUs (AMD EPYC), summing to 33 s.", "Our DFT code, r²SCAN+rVV10 relaxation, 5 runs (10 atoms): from 5 s (3×3×3 k-mesh, 5 steps) to 13 s (3×3×3 k-mesh, 8 steps) on 16 vCPUs, summing to 47 s.", "Our DFT code, r²SCAN+rVV10 single point with band energies, 2 runs (10 atoms, 30 k-points): 8 s (bands at 38 k-points) and 9 s (bands at 68 k-points) on 16 vCPUs (AMD EPYC).", "Our DFT code, r²SCAN+rVV10+SOC single point with band energies, 2 runs (10 atoms, 3×3×3 k-mesh): 14 s (with a search for the band edges over many further k-points) and 15 s (bands at 11 k-points) on 16 vCPUs (AMD EPYC).", "Together these used 28 vCPU-minutes."]}}